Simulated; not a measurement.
{"formula": "Pd8Cu2In", "space_group": "C2/m", "property": "relaxed structure and formation energy", "method": {"name": "r²SCAN", "program": "dft", "known_error": "On alloys and other crystals with few anions or none in our tests, it missed measured formation enthalpies by 0.05 eV per atom and volumes by 1.5% on average. Its competing phases and elements may have used any of our builds. Put on one zero, their energies agreed within 0.13 meV per atom in nine of ten, but about one magnetic run in fifty ended in another state."}, "notes": ["A learned potential took the relaxation's first steps, and DFT finished it. No distortion of lower symmetry was looked for, except any that an order of spins or orbitals brings, so the crystal may be unstable against one.", "The hull is built from a list of measured and predicted phases of these elements, in the same method. Most of those were relaxed by a learned potential and then loosely by DFT, which in a few left the potential's cell as it was.", "In our tests the cohesive energies of 22 transition metals missed by 0.4 eV per atom on average, and a compound carries its elements' errors in proportion.", "The states at the Fermi level are averaged over about 0.1 eV.", "A label such as Pd1 counts that element's sites, in the structure's order.", "The formation energy is relative to fcc Pd (ferromagnetic in r²SCAN, unlike the real metal; the moments lower that metal by about 10 meV per Pd atom), fcc Cu and tetragonal In.", "Our list of phases has no other structure of this formula, so none was compared."], "values": {"formation_energy_eV_per_atom": -0.221, "energy_above_hull_meV_per_atom": 12, "cohesive_energy_eV_per_atom": 4.13, "band_gap_eV": 0.0, "states_at_fermi_level_per_eV_per_atom": 0.68, "unenhanced_sommerfeld_coefficient_mJ_per_K2_per_mol_of_atoms": 1.61, "density_g_per_cm3": 11.2, "volume_Å3_per_atom": 14.73, "magnetic_order": "none", "dimensions_of_bonding": 3, "is_polar": false, "nearest_neighbours_Å": {"Pd–Cu": 2.63, "Pd–Pd": 2.68, "Pd–In": 2.75}, "neighbours": {"Pd1": "3 Cu (2 at 2.67 and 1 at 2.68 Å), 8 Pd at 2.71 to 2.87 Å and 1 In at 2.80 Å [cuboctahedron]", "Pd2": "8 Pd at 2.68 to 2.81 Å, 3 Cu (1 at 2.69 and 2 at 2.80 Å) and 1 In at 2.75 Å [cuboctahedron]", "Pd3": "3 Cu (1 at 2.63 and 2 at 2.65 Å), 7 Pd at 2.70 to 2.85 Å and 2 In at 2.81 Å [cuboctahedron]", "Pd4": "1 Cu at 2.70 Å, 9 Pd at 2.73 to 2.85 Å and 2 In at 2.81 Å [cuboctahedron]", "Cu": "10 Pd at 2.63 to 2.80 Å and 2 Cu at 2.80 Å [cuboctahedron]", "In": "12 Pd (2 at 2.75, 2 at 2.80 and 8 at 2.81 Å) [cuboctahedron]"}, "shortest_distances_of_other_pairs_Å": {"Cu–In": 3.78, "In–In": 3.93}, "lowest_mixture_of_other_formulas": [{"formula": "Pd8In", "space_group": "I4/mmm", "share_of_atoms": 0.409, "formation_energy_eV_per_atom": -0.231, "structure_is_from": "Alexandria"}, {"formula": "PdCu", "space_group": "Pm-3m", "share_of_atoms": 0.364, "formation_energy_eV_per_atom": -0.124, "structure_is_from": "the Materials Project"}, {"formula": "Pd4In", "space_group": "I4/m", "share_of_atoms": 0.227, "formation_energy_eV_per_atom": -0.414, "structure_is_from": "our own calculations"}], "energy_above_that_mixture_meV_per_atom": 12}, "structure": {"cell": {"a": 13.853, "b": 3.933, "c": 6.227, "beta": 107.2}, "sites": [["Pd", "4i", 0.0976, 0, 0.4635], ["Pd", "4i", 0.1837, 0, 0.9156], ["Pd", "4i", 0.3567, 0, 0.8001], ["Pd", "4i", 0.4516, 0, 0.2733], ["Cu", "4i", 0.2726, 0, 0.3622], ["In", "2a", 0, 0, 0]], "relaxed_in": "r²SCAN", "before_relaxation": {"source": "a calculated one from the Alexandria database", "space_group": "C2/m", "cell": {"a": 14.046, "b": 3.984, "c": 6.273, "beta": 106.76}, "sites": [["Pd", "4i", 0.0973, 0, 0.4632], ["Pd", "4i", 0.1836, 0, 0.9151], ["Pd", "4i", 0.3572, 0, 0.801], ["Pd", "4i", 0.4518, 0, 0.2734], ["Cu", "4i", 0.2726, 0, 0.362], ["In", "2a", 0, 0, 0]]}}, "notes_on_the_results": {"notes": ["The relaxed crystal is itself among the listed phases, one from Alexandria.", "No lower state came from starting with parallel or opposed spins."]}, "run_times": {"relaxation_and_ground_state": ["The learned potential PET-MAD, first guess at the structure, which DFT may not use (11 atoms): 12 s on 4 vCPUs (AMD EPYC).", "r²SCAN single point, 2 runs (11 atoms): 17 s (225 k-points, light settings) and 20 s (72 k-points, spin-polarised) on 4 vCPUs (AMD EPYC).", "r²SCAN single point, 13 runs (11 atoms): from 10 s to 17 s (both of those: 225 k-points, spin-polarised, light settings) on 16 vCPUs (AMD EPYC), summing to 2.9 min.", "r²SCAN relaxation, 2 runs (11 atoms): 15 s (240 k-points, 5 steps) and 19 s (600 k-points, 4 steps) on 16 vCPUs (AMD EPYC).", "r²SCAN single point with band energies (11 atoms, 336 k-points, bands at 404 k-points): 21 s on 16 vCPUs (AMD EPYC).", "Together these used 64 vCPU-minutes."]}}